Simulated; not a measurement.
{"material": "amorphous SiO₂/largely crystalline HfO₂ with an oxide layer of 75% Ce and 25% Gd", "family": "dipole layers between amorphous silica and largely crystalline hafnia", "design": {"dopant": "Ce", "codopant": "Gd", "share": 25}, "added_cations_1e14_per_cm2": {"Ce": 5.44, "Gd": 1.81}, "method": "Learned potentials made this structure. NEP89 quenched the two films, and PET-MAD relaxed them, and then, with every mass set to 25 u, melted the middle of the stack at 5000 K, held it at 3200 K for 4.5 ps, cooled it to 1400 K in 9 ps and then to 100 K, and relaxed it. r²SCAN in VASP at 420 eV (PAW, Γ point, dipole correction) then relaxed it for up to 12 steps, towards 0.12 eV/Å. Atoms tagged 0 stayed where the potentials put them, and those tagged 2 moved as one body. A threshold shift is the vacuum step of a blank, which is the same stack with a layer of HfO₂, less this stack's. The learned potential is poor for open 4f shells, so it melted Y in place of Gd, and only the DFT relaxation tells the two apart. There Gd is trivalent, with its 4f electrons held in the core, so their levels are left out of the gap. Our DFT code has no PAW file of Eu, Gd or Yb with 4f in the core, so VASP calculated these cells. The undoped ones are our DFT code's.", "check_against_measurements": "This method missed its check: for six elements, differences between mean shifts were 0.32 V off, where 0.25 was allowed and predicting no change gives 0.44. That supports a large change's direction, and not its size. The other quantities are unchecked. No measured shift was compared for Ce. Measured with Gd alone, in other stacks: about −0.35 V from a cap of unknown dose, though +0.11 V without the gate's silicon overlayer (Caraveo-Frescas et al., Applied Physics Letters, 2012).", "limits": "There is no silicon channel, gate metal or fixed charge, and the layer was put at the interface by hand. The potentials have no explicit long-range electrostatics. PET-MAD's energies favour large dipoles more than r²SCAN's do, so it probably exaggerates differences between layers. The slab's free faces can set its gap. The melt's height is fixed by an assumed volume for each oxide, which the added thickness mostly repeats.", "note": "This is one small glass. Its step scatters from glass to glass by 0.6 to 1.2 V, depending on the layer, so only the mean of many is a prediction. A state's shares are of its weight inside VASP's PAW spheres, and another division would give other shares.", "zero_of_the_shifts": "The blank only adds HfO₂ to HfO₂, which should shift nothing, yet its vacuum step lies 0.26 ± 0.05 V from that of the stack with no layer, for an unknown cause. So the zero of these shifts is unsure by about that much, and those from the blank were mostly more negative than the measured ones.", "threshold_shift_of_all_cells_V": {"mean": -0.508, "standard_error": 0.065, "cells": 121, "mean_from_the_stack_with_no_layer": -0.233}, "r2SCAN": {"vacuum_step_hafnia_less_silica_eV": -1.267, "slab_gap_eV": 1.396, "highest_filled_state_shares": {"O": 0.91, "Si": 0.0, "Hf": 0.05, "Gd": 0.02, "Ce": 0.02}, "lowest_empty_state_shares": {"O": 0.02, "Si": 0.0, "Hf": 0.0, "Gd": 0.0, "Ce": 0.98}, "threshold_shift_V": -0.084, "largest_force_left_eV_per_angstrom": 0.205, "dopants": {"Ce": {"effective_coordination_number": 4.78, "oxygen_bond_angstrom": 2.23, "share_of_its_oxygens_on_Si": 0.56, "share_of_its_oxygens_on_Hf": 0.37}, "Gd": {"effective_coordination_number": 5.31, "oxygen_bond_angstrom": 2.226, "share_of_its_oxygens_on_Si": 0.18, "share_of_its_oxygens_on_Hf": 0.82}}, "Si_O_Si_bridges": 41, "oxygens_on_one_Si": 14, "O_O_bonds": 0}, "structure_from_the_learned_potentials": {"cell_angstrom": [10.5, 10.5, 29.0], "elements": "O O O O Si O O Si O Si O Si O O O O O Si Si O O Si Si Si O Si O O O Si O O O Si Si O O O Si O Si O O Si O Si O O Si O O O O O Si O O O O O O Si O Si Si O O O Si O O Si O O Hf O O O O O Hf O Hf Hf O O O Hf Hf O Hf Hf O O Hf Hf O O O O O O O O O Hf O O Hf Hf O O O O O O O Hf O O O Hf Hf Hf O Hf Hf O O O Hf O O O Hf O O O Hf O Hf O Hf O O O O Gd O O Gd Ce O Ce O O O Ce Ce Ce O O O Ce O O O", "tags": "11101010110011101010101001111111010100000111000000000001100111001111000111221212221211212222211111112212122121221211212111211122221221122111212211111111111111111111111", "positions_angstrom": [[5.135, 5.136, 12.357], [7.828, 8.286, 9.545], [10.004, 2.049, 11.911], [5.884, 2.443, 5.332], [2.469, 5.892, 12.843], [0.564, 1.267, 5.247], [7.438, 2.408, 11.985], [8.22, 1.629, 8.132], [8.891, 5.998, 9.079], [8.632, 5.753, 10.654], [4.979, 0.571, 7.098], [3.121, 4.092, 7.515], [7.21, 8.872, 12.148], [0.566, 9.081, 9.543], [2.576, 6.137, 11.243], [8.508, 2.124, 5.093], [9.333, 9.919, 11.097], [9.2, 8.319, 5.71], [1.528, 8.017, 8.827], [8.0, 7.351, 5.104], [5.574, 1.101, 9.588], [5.835, 0.018, 8.351], [8.364, 8.556, 11.069], [1.862, 1.843, 8.61], [3.276, 1.653, 5.464], [4.441, 7.729, 8.922], [8.538, 2.165, 9.62], [3.133, 4.973, 8.865], [5.872, 1.163, 14.293], [1.971, 5.346, 9.963], [5.066, 4.642, 15.36], [1.089, 6.493, 9.199], [7.012, 6.582, 7.381], [3.807, 4.789, 16.409], [3.934, 6.487, 6.002], [3.017, 8.316, 9.407], [9.583, 1.3, 7.329], [5.411, 6.386, 5.308], [4.66, 1.943, 6.282], [0.157, 7.94, 5.06], [6.974, 6.236, 5.779], [1.407, 0.074, 11.731], [3.153, 2.029, 9.586], [8.772, 2.764, 11.137], [1.915, 0.639, 7.518], [9.534, 1.0, 5.726], [1.792, 3.168, 7.647], [2.84, 7.321, 5.143], [8.152, 7.243, 8.341], [7.395, 0.229, 7.944], [2.162, 9.77, 5.257], [4.149, 7.168, 7.444], [7.429, 4.682, 5.461], [3.195, 5.057, 6.227], [1.643, 8.293, 5.64], [5.29, 3.819, 10.011], [4.989, 6.598, 9.941], [9.048, 9.944, 5.459], [7.467, 2.858, 7.374], [9.126, 7.111, 11.498], [9.204, 4.352, 11.156], [4.676, 2.311, 10.213], [4.41, 3.12, 7.371], [1.981, 0.748, 5.873], [5.51, 5.263, 10.783], [0.706, 1.26, 9.642], [5.43, 9.022, 8.753], [2.596, 4.28, 13.05], [7.337, 3.072, 5.766], [9.196, 7.953, 7.313], [1.437, 8.235, 7.237], [0.375, 10.336, 10.538], [9.068, 1.083, 14.537], [0.378, 8.321, 20.247], [2.23, 0.474, 23.512], [0.478, 6.872, 23.936], [2.764, 3.739, 15.734], [2.234, 9.721, 21.927], [3.671, 0.265, 19.49], [5.731, 9.728, 21.924], [9.229, 0.475, 23.51], [5.73, 7.201, 22.125], [5.689, 10.324, 15.88], [5.73, 0.478, 23.508], [7.364, 0.733, 16.94], [2.613, 1.766, 13.838], [5.73, 1.951, 22.118], [7.533, 2.146, 18.359], [7.481, 8.315, 22.408], [7.481, 4.432, 23.881], [5.73, 5.727, 23.513], [0.482, 3.06, 22.41], [3.982, 4.432, 23.884], [9.251, 3.363, 18.222], [4.223, 7.197, 18.472], [0.204, 1.919, 18.714], [0.865, 5.502, 19.062], [9.007, 6.4, 18.947], [0.469, 3.307, 20.312], [6.051, 3.413, 18.122], [0.48, 4.43, 23.881], [9.231, 7.196, 22.115], [0.73, 0.271, 19.684], [7.483, 6.875, 23.935], [3.836, 4.394, 17.999], [7.481, 3.064, 22.407], [2.23, 7.193, 22.122], [3.564, 6.845, 13.621], [3.979, 8.313, 22.412], [9.35, 4.687, 19.754], [7.481, 9.682, 23.883], [0.479, 9.68, 23.878], [8.875, 1.026, 19.414], [2.23, 1.943, 22.12], [6.133, 1.097, 19.369], [3.682, 5.843, 19.964], [3.978, 6.873, 23.94], [5.595, 4.639, 19.695], [9.232, 1.946, 22.12], [1.131, 6.532, 13.521], [4.052, 3.235, 20.318], [2.36, 4.348, 19.682], [3.98, 3.064, 22.409], [0.193, 7.232, 18.197], [10.079, 8.959, 14.842], [2.236, 9.478, 19.805], [2.23, 5.724, 23.513], [5.73, 4.479, 21.926], [3.98, 1.623, 23.936], [3.982, 9.682, 23.885], [9.132, 10.212, 16.035], [7.479, 1.625, 23.933], [9.228, 9.724, 21.925], [7.389, 9.53, 15.016], [5.614, 9.754, 19.734], [9.231, 4.473, 21.924], [0.48, 1.622, 23.939], [5.946, 6.316, 18.793], [9.278, 9.62, 19.773], [7.505, 3.731, 20.216], [9.23, 5.726, 23.507], [2.196, 8.135, 18.265], [0.481, 8.31, 22.407], [2.233, 4.472, 21.928], [0.432, 6.836, 16.287], [7.546, 6.51, 14.319], [2.043, 2.59, 18.292], [4.261, 2.043, 18.42], [2.152, 9.892, 15.728], [3.566, 6.425, 16.591], [9.718, 6.976, 14.412], [1.684, 2.275, 11.867], [0.028, 1.12, 16.857], [5.843, 7.248, 13.77], [4.282, 2.216, 11.782], [1.329, 3.962, 10.458], [5.266, 8.978, 17.899], [7.701, 0.568, 13.197], [2.357, 8.002, 15.295], [2.05, 1.58, 15.834], [7.06, 5.674, 10.867], [4.058, 8.4, 20.278], [4.183, 1.163, 16.432], [4.524, 3.214, 13.768], [9.55, 9.027, 17.846], [7.447, 8.883, 20.218], [4.742, 8.727, 15.036]]}, "structure_after_r2SCAN": {"cell_angstrom": [10.5, 10.5, 29.0], "elements": "O O O O Si O O Si O Si O Si O O O O O Si Si O O Si Si Si O Si O O O Si O O O Si Si O O O Si O Si O O Si O Si O O Si O O O O O Si O O O O O O Si O Si Si O O O Si O O Si O O Hf O O O O O Hf O Hf Hf O O O Hf Hf O Hf Hf O O Hf Hf O O O O O O O O O Hf O O Hf Hf O O O O O O O Hf O O O Hf Hf Hf O Hf Hf O O O Hf O O O Hf O O O Hf O Hf O Hf O O O O Gd O O Gd Ce O Ce O O O Ce Ce Ce O O O Ce O O O", "tags": "11101010110011101010101001111111010100000111000000000001100111001111000111221212221211212222211111112212122121221211212111211122221221122111212211111111111111111111111", "positions_angstrom": [[5.065, 5.055, 12.285], [7.822, 8.282, 9.544], [9.985, 2.007, 11.892], [5.884, 2.443, 5.332], [2.429, 5.775, 12.833], [0.564, 1.267, 5.247], [7.436, 2.41, 12.011], [8.22, 1.629, 8.132], [8.843, 5.972, 9.084], [8.617, 5.742, 10.666], [4.979, 0.571, 7.098], [3.121, 4.092, 7.515], [7.244, 8.831, 12.159], [0.56, 9.077, 9.526], [2.514, 6.1, 11.246], [8.508, 2.124, 5.093], [9.342, 9.896, 11.091], [9.2, 8.319, 5.71], [1.521, 8.004, 8.821], [8.0, 7.351, 5.104], [5.594, 1.088, 9.587], [5.835, 0.018, 8.351], [8.378, 8.534, 11.06], [1.862, 1.843, 8.61], [3.276, 1.653, 5.464], [4.438, 7.728, 8.918], [8.523, 2.148, 9.628], [3.129, 4.967, 8.873], [6.079, 0.986, 14.266], [1.931, 5.321, 9.943], [5.29, 4.582, 15.257], [1.066, 6.481, 9.179], [7.012, 6.582, 7.381], [4.038, 4.688, 16.318], [3.934, 6.487, 6.002], [3.009, 8.286, 9.422], [9.583, 1.3, 7.329], [5.411, 6.386, 5.308], [4.66, 1.943, 6.282], [0.157, 7.94, 5.06], [6.974, 6.236, 5.779], [1.408, 0.045, 11.719], [3.168, 2.024, 9.568], [8.76, 2.754, 11.139], [1.915, 0.639, 7.518], [9.534, 1.0, 5.726], [1.792, 3.168, 7.647], [2.84, 7.321, 5.143], [8.152, 7.243, 8.341], [7.395, 0.229, 7.944], [2.162, 9.77, 5.257], [4.149, 7.168, 7.444], [7.429, 4.682, 5.461], [3.195, 5.057, 6.227], [1.643, 8.293, 5.64], [5.333, 3.804, 9.95], [5.001, 6.59, 9.932], [9.048, 9.944, 5.459], [7.467, 2.858, 7.374], [9.154, 7.1, 11.475], [9.181, 4.339, 11.161], [4.695, 2.304, 10.173], [4.41, 3.12, 7.371], [1.981, 0.748, 5.873], [5.515, 5.238, 10.737], [0.71, 1.25, 9.638], [5.421, 9.023, 8.749], [2.594, 4.161, 12.984], [7.337, 3.072, 5.766], [9.196, 7.953, 7.313], [1.437, 8.235, 7.237], [0.376, 10.329, 10.517], [9.368, 0.911, 14.486], [0.602, 8.2, 20.144], [2.464, 0.355, 23.39], [0.712, 6.754, 23.814], [3.045, 3.616, 15.597], [2.468, 9.602, 21.806], [3.913, 0.119, 19.428], [5.965, 9.609, 21.802], [9.464, 0.356, 23.388], [5.965, 7.082, 22.003], [5.944, 10.132, 15.833], [5.964, 0.359, 23.387], [7.62, 0.64, 16.856], [2.761, 1.692, 13.769], [5.964, 1.832, 21.997], [7.772, 2.038, 18.288], [7.716, 8.196, 22.286], [7.715, 4.314, 23.759], [5.964, 5.609, 23.391], [0.716, 2.942, 22.288], [4.216, 4.313, 23.763], [9.501, 3.225, 18.122], [4.438, 7.093, 18.354], [0.441, 1.785, 18.636], [1.079, 5.377, 19.02], [9.209, 6.257, 18.93], [0.712, 3.165, 20.203], [6.295, 3.299, 18.033], [0.715, 4.312, 23.759], [9.465, 7.077, 21.993], [0.964, 0.13, 19.581], [7.718, 6.756, 23.813], [4.058, 4.242, 17.89], [7.716, 2.946, 22.285], [2.465, 7.075, 22.0], [3.505, 6.714, 13.652], [4.214, 8.194, 22.29], [9.59, 4.528, 19.669], [7.715, 9.564, 23.761], [0.713, 9.561, 23.757], [9.118, 0.917, 19.326], [2.465, 1.825, 21.998], [6.392, 0.95, 19.27], [3.905, 5.727, 19.814], [4.213, 6.754, 23.818], [5.818, 4.536, 19.582], [9.466, 1.828, 21.998], [1.065, 6.326, 13.532], [4.284, 3.141, 20.208], [2.595, 4.226, 19.575], [4.214, 2.945, 22.288], [0.372, 7.099, 18.218], [10.428, 8.792, 14.896], [2.466, 9.349, 19.704], [2.464, 5.605, 23.392], [5.964, 4.36, 21.804], [4.214, 1.505, 23.814], [4.216, 9.563, 23.763], [9.365, 10.089, 15.99], [7.714, 1.506, 23.812], [9.462, 9.605, 21.803], [7.693, 9.368, 15.006], [5.852, 9.627, 19.644], [9.466, 4.354, 21.802], [0.715, 1.503, 23.817], [6.142, 6.183, 18.622], [9.5, 9.528, 19.689], [7.741, 3.578, 20.104], [9.464, 5.608, 23.385], [2.394, 8.022, 18.151], [0.716, 8.191, 22.285], [2.467, 4.354, 21.807], [0.546, 6.644, 16.302], [7.551, 6.368, 14.213], [2.262, 2.457, 18.176], [4.508, 1.897, 18.315], [2.415, 9.768, 15.676], [3.721, 6.303, 16.516], [9.694, 6.856, 14.456], [1.708, 2.25, 11.862], [0.292, 0.95, 16.809], [5.851, 7.11, 13.624], [4.328, 2.18, 11.739], [1.292, 3.927, 10.41], [5.51, 8.883, 17.786], [7.878, 0.538, 13.168], [2.29, 7.818, 15.318], [2.276, 1.4, 15.778], [7.044, 5.706, 10.959], [4.292, 8.26, 20.15], [4.415, 0.951, 16.338], [4.629, 3.142, 13.699], [9.762, 8.886, 17.79], [7.679, 8.767, 20.114], [5.02, 8.583, 14.921]]}, "run_times": ["melt and quench of 2 cells with the learned potential PET-MAD, 64 runs (167 atoms): 2,707 to 6,148 s each on 4 vCPUs (AMD EPYC, Intel Xeon).", "r²SCAN relaxation in VASP, 127 runs (167 atoms): 1,610 to 22,745 s each on 16 vCPUs (AMD EPYC, Intel Xeon).", "HSE06 single point in VASP, 4 runs (167 atoms): 1,684 to 2,945 s each on 16 vCPUs (AMD EPYC, Intel Xeon).", "r²SCAN relaxation in VASP, with no result as it passed its time limit: 24,004 s on 16 vCPUs (Intel Xeon)."]}